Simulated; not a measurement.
{"formula": "Sr2GaSi3", "space_group": "Pmm2", "property": "optical response and colour of a metal", "method": {"name": "r²SCAN", "program": "dft", "known_error": "In our tests on 21 metals, its reflectance near 633 nm missed the measured one by 4 percentage points in the median, but by 19 to 28 in copper, TiN and AuAl₂, and in an earlier test by 38 in VN."}, "notes": ["The spectrum is that of independent particles, without local fields or spin–orbit coupling. The free electrons' damping isn't calculated, but taken as 0.1 eV. The transitions between bands are smeared by 0.1 eV, and their lifetimes, which would smooth peaks and dips, are left out.", "A reflectance is a flat surface's at normal incidence, and the colour is that of its mirror reflection in daylight. They and ε are means over polarisations. The film is free-standing and has that mean ε, and the sunlight is AM1.5G. The sphere is far smaller than the wavelength, and a value for a range is a mean over photon energy. The dip is the lowest clear local minimum from 390 to 750 nm, and its place is only rough.", "The lowest plasmon is taken as the first energy at which ε₁ rises through zero with an ε₂ under 2, or under 5 if that zero is sharp. The strongest peak of energy loss can lie far higher."], "structure": {"cell": {"a": 4.189, "b": 4.713, "c": 7.067}, "sites": [["Sr", "1a", 0, 0, 0], ["Sr", "1c", 0.5, 0, 0.4885], ["Ga", "1b", 0, 0.5, 0.6628], ["Si", "1b", 0, 0.5, 0.3208], ["Si", "1d", 0.5, 0.5, 0.1636], ["Si", "1d", 0.5, 0.5, 0.8304]], "relaxed_in": "r²SCAN", "starting_structure": "a calculated one from the Alexandria database"}, "values": {"unscreened_plasma_energy_of_free_electrons_eV": 4.36, "least_unscreened_plasma_energy_over_polarisations_eV": 2.95, "polarisation_of_plasmon_and_onset": "along a", "lowest_plasmon_eV": 1.96, "interband_onset_eV": null, "width_of_clear_window_above_plasmon_eV": 0.0, "reflectance_percent": {"450 nm": 37, "550 nm": 28, "633 nm": 27, "650 nm": 31}, "permittivity_at_633_nm": {"ε1": 1.3, "ε2": 4.1}, "dip_in_reflectance": {"wavelength_nm": 610, "reflectance_percent": 24}, "interband_ε2": {"0.5 eV": 37, "0.75 eV": 39, "1 eV": 30, "1.25 eV": 13, "1.5 eV": 7.5, "2 eV": 4.0, "3 eV": 13, "5 eV": 8.0}, "colour_CIELAB": {"L*": 60, "a*": 2, "b*": -12, "C*": 12}, "sunlight_absorbed_by_an_opaque_piece_percent": 48, "daylight_through_a_10_nm_film_percent": 53, "width_of_hyperbolic_range_eV": 0.0, "absorption_of_a_small_sphere_in_water_um2_per_um3": {"400 to 700 nm": 17, "700 to 1350 nm": 11}, "mean_interband_ε2_from_800_to_2500_nm": 25}, "ground_state": {"method": "r²SCAN", "program": "dft", "energy_above_hull_meV_per_atom": 26, "magnetic_order": "none"}, "notes_on_the_results": {"notes": ["The free electrons' plasma energy is 4.36 eV (5.5 along a, 3.0 along b and 4.2 along c). The plasmon is given for light polarised along a, where the crystal conducts best. With the transitions between bands, the lowest plasmon lies at 1.96 eV, where that polarisation's ε₁ rises through zero and ε₂, with the free electrons' part, is 4.2. With such a loss a zero counts only if its width is under a fifth of its energy, and this one's width is 0.26 eV, which depends on the assumed damping. By axis, the lowest plasmons are: 1.96 eV along a, none under 8 eV (a zero at 0.59 eV is too damped) along b and 1.80 eV along c.", "Up to 8 eV, the mean ε₂ of the transitions between bands has a local peak of 13 at 2.9 eV. For light polarised along a, the ε₂ of the transitions between bands is already over 1 at 0.3 eV, the lowest energy that is looked at, so no onset is given. It is over 1 at the plasmon, so no clear window, in which it would stay under 1, opens there.", "At 633 nm, by axis, ε is −0.19 + 4.1i along a, −0.19 + 3.9i along b and 4.2 + 4.4i along c. Depending on the polarisation, it reflects 29% along a, 28% along b and 22% along c, a contrast of 7 points.", "Between 0.5 and 5 eV, a small sphere of it in water absorbs with its most prominent peak at 1.84 eV, where its cross-section for each volume is 34 μm² per μm³ and ε is −4.0 + 4.3i for the polarisation that absorbs most. By 5 eV that cross-section has risen further, to 57. The sphere's plasmon needs ε₁ near −3.5 and a small ε₂.", "From 3.04 eV to 5.52 eV, ε₁ is negative for one polarisation and positive for another, and that is the widest of several such stretches. But to count as hyperbolic it has to be larger in size than ε₂ in both, and no such range is 0.05 eV wide. Within that stretch it comes nearest at 4.53 eV, where ε is −5.2 + 11i along a, 4.9 + 8.8i along b and −6.2 + 11i along c."]}, "run_times": {"this_property": ["r²SCAN single point with independent-particle optics (6 atoms, 432 k-points, 216-point k-mesh for the optics, 75 bands, k·p interpolation between the k-points): 71 s on 4 vCPUs (AMD EPYC)."]}}